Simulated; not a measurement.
{"formula": "InVO4", "space_group": "C2/m", "property": "orbital make-up of the electronic states", "method": {"name": "r²SCAN, with Löwdin's projections of the states", "program": "our DFT code", "known_error": "In our tests on 61 crystals, our DFT code and VASP agreed within 0.05 eV on a centre and 1 point on a share nine times in ten, but another choice of orbitals often changes a share by 10 to 60% of itself, and typically moves a centre by 0.1 eV, or by 0.3 for an early metal's d and 0.7 for a metal's p."}, "notes": ["Our DFT code projects the states on free atoms' orbitals, made orthogonal by Löwdin's method, and our own script averages over energy, so counts and shares are approximate.", "A shell's centre is the mean energy of the middle 80% of its filled states, over all its element's atoms, and its marks are the means around their 10% and 90% points. Its count includes its share of the bonds, so a formally empty shell has one too.", "What a shell has below the lowest energy that is counted, as in the 2s bands of N, O and F, is left out, so its count can be short.", "Energies are from the valence-band top, and states are counted down to −12 eV, or −17 for In 5s. A shell may have gaps between its marks, so its centre is a mean and needn't be a level. Weight in a distant band can pull a mark far out, and the centre too.", "The shares of the highest filled and the lowest empty state are means over any states that are degenerate with them. Those within 0.3 eV can differ, since a flatter band nearby can outweigh that state.", "The rest of the states lies in shells that aren't named, such as most elements' outer s, or in no orbital, as between the atoms. Most metals' empty p shells aren't projected on, so their neighbours' counts and shares take in part of that weight.", "These states are calculated without spin–orbit coupling, which would split In 5p.", "The remaining notes are on the crystal's structure and ground state.", "A real form can lie above another if it is made at high pressure or temperature. DFT can also misrank two forms, as r²SCAN puts rutile above anatase, and hcp Co above bcc.", "In our tests on thirteen oxides of pentavalent V, the gap in r²SCAN was from 13% narrower than the measured one to 30% wider, and more often wider."], "values": {"filled_shells": {"In 5s": {"electrons_per_atom": 0.5, "centre_eV": -5.28, "lower_mark_eV": -5.4, "upper_mark_eV": -3.7}, "In 5p": {"electrons_per_atom": 0.6, "centre_eV": -3.53, "lower_mark_eV": -4.4, "upper_mark_eV": -1.6}, "V 3d": {"electrons_per_atom": 2.9, "centre_eV": -3.04, "lower_mark_eV": -4.6, "upper_mark_eV": -1.7}, "O 2p": {"electrons_per_atom": 4.8, "centre_eV": -2.13, "lower_mark_eV": -4.4, "upper_mark_eV": -0.5}}, "shares_within_0.3_eV_of_the_valence_band_top_percent": {"O 2p": 98, "V 3d": 1, "the rest": 1}, "shares_within_0.3_eV_of_the_conduction_band_bottom_percent": {"V 3d": 67, "O 2p": 21, "In 5s": 7, "In 5p": 2, "the rest": 4}, "shares_of_the_highest_filled_state_percent": {"O 2p": 97, "V 3d": 1, "the rest": 1}, "shares_of_the_lowest_empty_state_percent": {"V 3d": 66, "O 2p": 20, "In 5s": 10, "In 5p": 1, "the rest": 3}}, "structure": {"cell": {"a": 10.306, "b": 9.429, "c": 7.058, "beta": 104.82}, "sites": [["In", "4g", 0, 0.1875, 0], ["In", "4i", 0.2112, 0, 0.3684], ["V", "4h", 0, 0.252, 0.5], ["V", "4i", 0.2732, 0, 0.905], ["O", "4i", 0.1412, 0, 0.0388], ["O", "4i", 0.2066, 0, 0.6622], ["O", "8j", 0.0479, 0.1553, 0.313], ["O", "8j", 0.1324, 0.3498, 0.6078], ["O", "8j", 0.1402, 0.3512, 0.027]], "relaxed_in": "r²SCAN", "starting_structure": "a calculated one from the Materials Project"}, "ground_state": {"method": "r²SCAN", "program": "our DFT code", "energy_above_hull_meV_per_atom": 24, "magnetic_order": "none"}, "notes_on_the_results": {"notes": ["The remaining notes are on the crystal's structure and ground state.", "The crystal lies 24 meV per atom above another structure of this formula, a measured one (COD 2106117) in space group Cmcm."]}, "run_times": {"this_property": ["Our DFT code, r²SCAN single point with density of states (24 atoms, 4×4×4 k-mesh, 8×8×8 k-mesh for the density of states): 40 s on 16 vCPUs (AMD EPYC)."]}}